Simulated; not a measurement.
{"material": "amorphous Ga₁₂Se₇₄Te₁₄", "family": "selector and phase-change alloys", "design": {"base": "Se", "second": "Ga", "second_percent": 12, "third": "Te", "third_percent": 14, "fourth": null, "fourth_percent": 0}, "nominal_atomic_percent": {"Ga": 12.0, "Se": 74.0, "Te": 14.0}, "method": "A learned potential (a NEP) made 4 melts of about 100 atoms at 1400 K. The DFT code then cooled them on r²SCAN+rVV10's own forces, from 1200 to 300 K at 14 K/ps under 0.3 GPa, at Γ, with large-core PAW datasets, a cutoff of 300 eV, a smearing of 0.15 eV, steps of 10 fs and a loose convergence of the electrons. It then relaxed the atoms and the volume at 0 K, with its usual datasets. The load was chosen to bring six trial glasses near their measured densities when a learned potential cooled them. So fast a quench leaves more disorder than a real glass has, and the composition may really crystallise or unmix. The DFT code calculated the cells in r²SCAN+rVV10 at Γ, without spin. A cell counts as relaxed if no force is over 0.15 eV/Å. A learned potential proposes how the ions follow a strain or a field, and directions in which it slides are pinned. That can leave one cell's modulus a fifth too high. The moduli are Voigt's averages, an upper bound. Neighbours are counted within 0.4 Å of the sum of their covalent radii but not across four-membered rings, and their means are over the atoms. The mean bond length averages each kind of bond's median. The formation energy is from the elements' crystals, in the same build and at the same cutoff but on their own k-meshes, with no correction. The electrons' responses are plain r²SCAN's. ε∞ and the Born charges are by perturbation theory, on a shifted 2×2×2 mesh. The spectrum is the DFT code's, of independent electrons on a 2×2×2 mesh, with the empty bands raised by HSE06's shift. Tauc's line is fitted where α is 100,000 to 400,000 per cm. The index is at 1550 nm, from that spectrum alone. The index leaves out the defects' absorption, below the Tauc gap or under 0.25 eV in r²SCAN. From that cut up to the foot of the range of Tauc's fit, or to 0.2 eV above the cut if that is higher, ε₂ is capped by a curve of Tauc's form, (1 − cut/E)², which is scaled to meet the spectrum there, so that ε₂ falls to zero with no step. That shape is a choice. The index's standard error holds the cut and the cap still. A nearly gapless cell's index can be a fifth from the others'. The gap between a cell's HSE06 levels is left out where its gap at Γ in r²SCAN+rVV10 is under 0.25 eV, as such a cell may have a lower state with spin. In plain r²SCAN the mean gap of the cells whose HSE06 gaps are given is 0.93 eV at Γ, but 0.82 eV on the spectrum's mesh, so a gap at Γ can overstate a cell's band gap.", "check_against_measurements": "None of these values has been checked against measurements.", "density_g_per_cm3": {"mean": 4.641, "standard_error": 0.026, "cells": 4}, "youngs_modulus_gpa": null, "refractive_index": {"mean": 2.966, "standard_error": 0.031, "cells": 4}, "static_dielectric_constant": {"mean": 13.65, "standard_error": 1.184, "cells": 2}, "tauc_gap_ev": {"mean": 1.166, "standard_error": 0.043, "cells": 4}, "mean_coordination": {"mean": 2.415, "standard_error": 0.01, "cells": 4}, "mean_bond_length_angstrom": {"mean": 2.452, "standard_error": 0.006, "cells": 4}, "formation_energy_ev_per_atom": {"mean": -0.108, "standard_error": 0.002, "cells": 4}, "reuss_lower_bound_on_youngs_modulus_gpa": null, "neighbours": {"Ga": {"Se": {"number": 3.917, "median_distance_angstrom": 2.419}, "Te": {"number": 0.083, "median_distance_angstrom": 2.736}}, "Se": {"Ga": {"number": 0.635, "median_distance_angstrom": 2.419}, "Se": {"number": 1.101, "median_distance_angstrom": 2.368}, "Te": {"number": 0.412, "median_distance_angstrom": 2.589}}, "Te": {"Ga": {"number": 0.071, "median_distance_angstrom": 2.736}, "Se": {"number": 2.179, "median_distance_angstrom": 2.589}, "Te": {"number": 0.214, "median_distance_angstrom": 2.788}}}, "spectrum": {"note": "Near and below the gap it includes the defect states that so fast a quench leaves. There one cell's transition can dominate, and so coarse a mesh can exaggerate it. Points that those lowest transitions dominate are left out.", "photon_energy_ev": [0.2, 1.2, 1.7, 2.2, 2.7, 3.2, 3.7, 4.2], "epsilon_2": [0.0, 0.759, 2.723, 5.979, 8.143, 9.039, 9.09, 8.253]}, "each_cells_hse06_gap_between_levels_at_gamma_ev": [1.248, null, null, 1.496], "hse06_shift_of_the_spectrum_ev": 0.45, "each_cells_refractive_index": [3.054, 2.942, 2.951, 2.917], "notes_on_the_results": {"why_null": "Values of youngs_modulus_gpa and reuss_lower_bound_on_youngs_modulus_gpa that aren't known to be sound are left out.", "remarks": ["Cell 2 gave no elastic constants. The learned potential, which proposes the ions' moves, kept sliding into other minima.", "Cell 2 gave no response to a field. Its gap in r²SCAN is under 0.25 eV, at Γ or on a 2×2×2 mesh, which is too narrow for a response to a field.", "Cell 3 gave no response to a field. Its gap in r²SCAN is under 0.25 eV, at Γ or on a 2×2×2 mesh, which is too narrow for a response to a field.", "HSE06's highest filled and lowest empty levels at Γ may be a defect's.", "HSE06's shift is how much further apart it puts the six levels on each side of the gap, on average, than r²SCAN does.", "Tauc's line is fitted to the cells' mean r²SCAN spectrum of independent electrons, raised by HSE06's shift, where α is 100,000 to 400,000 cm⁻¹.", "The cells that have a spectrum have a mean density of 4.641 g/cm³.", "The index depends on the place and the shape of its cut. With a linear ramp from 0.2 eV below the cut to 0.2 eV above it, in place of the cap, it would be 3.000."]}, "run_times": ["melt and quench on a learned NEP in LAMMPS, and an anneal on PET-MAD-S 1.6, of which only 4 hot melts are used here, 6 runs (100 atoms): 840 to 1,135 s each on 4 vCPUs (AMD EPYC).", "r²SCAN+rVV10 dynamics in the DFT code, for one of a quench's four stages, 16 runs (100 atoms): 195 to 386 s each on one H100.", "r²SCAN+rVV10 relaxation, 4 runs (100 atoms): 167 to 405 s each on 8 vCPUs (AMD EPYC).", "r²SCAN optical spectrum and HSE06 levels in the DFT code, 4 runs (100 atoms): 143 to 516 s each on 16 vCPUs (AMD EPYC, Intel Xeon).", "r²SCAN+rVV10 elastic constants in the DFT code, with the ions' moves proposed by the learned potential PET-MAD-S 1.6, 3 runs (100 atoms): 205 to 451 s each on 16 vCPUs (AMD EPYC, Intel Xeon).", "r²SCAN response to a field in the DFT code, 2 runs (100 atoms): 22 to 24 s each on one H100.", "r²SCAN+rVV10 force constants in the DFT code, along moves proposed by the learned potential PET-MAD-S 1.6, 2 runs (100 atoms): 129 to 149 s each on 16 vCPUs (AMD EPYC).", "elastic constants in the DFT code, with no result: 160 s on 16 vCPUs (AMD EPYC)."]}